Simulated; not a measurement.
{"formula": "Ti3Rh5", "space_group": "Pbam", "property": "surface energy and work function", "of": {"face": "(0 1 0)", "termination": "half a plane of TiRh, with Rh at 1.11 Å beneath it as cut"}, "method": {"name": "r²SCAN on a slab", "program": "dft", "known_error": "In our r²SCAN tests, work functions were 0.2 eV too low on average and up to 0.7 (37 faces of 16 crystals), and five elements' mean surface energies within 21% of measurement; compounds' are untested."}, "notes": ["The surface stress is rough: in our test on one face of a metal, it went from 0.8 to 1.9 N/m with the mesh and the thickness.", "The cut leaves half of one plane on each side, and a face that ends in a whole plane can have very different values.", "The cut breaks 31.8 Ti–Rh (2.52 to 2.74 Å), 18.2 Rh–Rh (2.82 to 3.00 Å) and 9.1 Ti–Ti (3.13 Å) bonds per nm², for the two new faces together.", "The slab is bare and stoichiometric. A learned potential (PET-OMat) chose its cut and starting positions, from which r²SCAN relaxed it. A reconstruction may have been missed, and no other thickness was tried."], "caution": "The crystal's structure or ground state is in some doubt; see the notes after the results.", "values": {"surface_energy_J_per_m2": 2.41, "work_function_eV": 3.89, "tensile_surface_stress_averaged_over_directions_N_per_m": 1.9, "outer_atoms_move_out_from_slab_middle_A": {"Ti": -0.38, "Rh": -0.16}}, "structure": {"cell": {"a": 5.372, "b": 10.419, "c": 4.101}, "sites": [["Ti", "2a", 0, 0, 0], ["Ti", "4h", 0.1595, 0.3562, 0.5], ["Rh", "2c", 0, 0.5, 0], ["Rh", "4g", 0.1065, 0.7649, 0], ["Rh", "4h", 0.1862, 0.107, 0.5]], "relaxed_in": "r²SCAN", "starting_structure": "a measured one from the Crystallography Open Database", "slab": {"atoms": 32, "thickness_A": 10.4, "surface_cell": {"a": 5.37, "b": 8.2, "gamma": 90.0}}}, "ground_state": {"method": "r²SCAN", "program": "dft", "energy_above_hull_meV_per_atom": 0, "magnetic_order": "none"}, "notes_on_the_results": {"notes": ["Relaxing forms new Ti–Rh bonds of 2.64 Å in place of severed ones.", "Another cut of this face gives 2.42 J/m², as the mean of its two sides.", "The remaining notes are on the crystal's structure and ground state.", "Learned potentials relaxed some other structures of this formula and put them higher, and DFT didn't calculate them, so one may still be lower."]}, "run_times": {"this_property": ["The learned potential PET-OMat, first guess at the structure, which DFT may not use (16 atoms): 11 s on 4 vCPUs (AMD EPYC).", "The learned potential PET-OMat, screening and relaxations of candidate slabs, 3 runs (at most 112 atoms): from 37 s (1 face) to 3.0 min (14 faces) on 16 vCPUs (AMD EPYC), summing to 4.6 min.", "r²SCAN relaxation in a fixed cell, 4 runs (cell with vacuum): from 29 s (16 atoms, 63 k-points, 5 steps) to 2.3 min (80 atoms, 16 k-points, 5 steps) on 16 vCPUs (AMD EPYC), summing to 5.1 min.", "r²SCAN single point, 8 runs: from 31 s (16 atoms, 154 k-points, cell with vacuum) to 2.5 min (80 atoms, 36 k-points, cell with vacuum) on 16 vCPUs (AMD EPYC), summing to 7.8 min.", "Together these used 4.7 vCPU-hours.", "These runs were for 4 cuts of its faces together."]}}